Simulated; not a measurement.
{"formula": "LaMg5Cu2", "space_group": "Immm", "property": "orbital make-up of the electronic states", "method": {"name": "r²SCAN, with Löwdin's projections of the states", "program": "our DFT code", "known_error": "In our tests on 61 crystals, our DFT code and VASP agreed within 0.05 eV on a centre and 1 point on a share nine times in ten, but another choice of orbitals often changes a share by 10 to 60% of itself, and typically moves a centre by 0.1 eV, or by 0.3 for an early metal's d and 0.7 for a metal's p."}, "notes": ["Our DFT code projects the states on free atoms' orbitals, made orthogonal by Löwdin's method, and our own script averages over energy, so counts and shares are approximate.", "A shell's centre is the mean energy of the middle 80% of its filled states, over all its element's atoms, and its marks are the means around their 10% and 90% points. Its count includes its share of the bonds, so a formally empty shell has one too.", "Energies are from the Fermi level, and states are counted down to −12 eV, or −17 for La 5d. A shell may have gaps between its marks, so its centre is a mean and needn't be a level. Weight in a distant band can pull a mark far out, and the centre too.", "Densities of states are of both spins, and are converged to about 5%, except beside narrow peaks and in dips. Those at the Fermi level are averaged over about 0.1 eV, so beside a steep edge they take in its tail.", "The d shell of La is wide enough to take in part of the neighbours' states, so its weight in the filled states and at the Fermi level can be too high.", "The f shell of La is empty in the free atom, so its count is mixed in from other states, and its weight in the filled states and at the Fermi level depends much on the projection."], "caution": "Some of these results are doubtful; see the notes after them.", "structure": {"cell": {"a": 4.218, "b": 8.088, "c": 10.203}, "sites": [["La", "2a", 0, 0, 0], ["Mg", "2d", 0.5, 0, 0.5], ["Mg", "8l", 0, 0.1877, 0.3408], ["Cu", "4j", 0.5, 0, 0.2391]], "relaxed_in": "r²SCAN", "starting_structure": "a calculated one from the Alexandria database"}, "values": {"filled_shells": {"La 5d": {"electrons_per_atom": 2.7, "centre_eV": -1.44, "lower_mark_eV": -3.9, "upper_mark_eV": -0.2}, "La 4f": {"electrons_per_atom": 0.1, "centre_eV": -1.19, "lower_mark_eV": -3.2, "upper_mark_eV": -0.1}, "Cu 3d": {"electrons_per_atom": 9.8, "centre_eV": -3.12, "lower_mark_eV": -3.4, "upper_mark_eV": -2.8}}, "states_at_the_fermi_level_per_eV_per_atom": 0.56, "mean_states_per_eV_per_atom_in_ranges_from_the_fermi_level": {"−1.5 to 0 eV": 0.49, "−0.3 to 0 eV": 0.6, "0 to 0.3 eV": 0.55, "0 to 1.5 eV": 0.47}, "shares_at_the_fermi_level_percent": {"La 5d": 34, "Cu 3d": 3, "La 4f": 2, "the rest": 60}, "states_at_the_fermi_level_per_eV_per_atom_of_its_element": {"La 5d": 1.56, "La 4f": 0.11, "Cu 3d": 0.077}}, "ground_state": {"method": "r²SCAN", "program": "our DFT code", "energy_above_hull_meV_per_atom": 25, "magnetic_order": "none"}, "notes_on_the_results": {"notes": ["Within 1.5 eV of the Fermi level the density of states, per eV and atom and averaged over about 0.1 eV, is highest (0.63) at the upper end of that range. Within 1.5 eV of the Fermi level it is lowest (0.36) at the lower end of that range.", "The rest of the states lies in shells that aren't named, such as most elements' outer s, or in no orbital, as between the atoms. At the Fermi level it is so large that the named shells are a poor description. Most metals' empty p shells aren't projected on, so their neighbours' counts and shares take in part of that weight."]}, "run_times": {"this_property": ["Our DFT code, r²SCAN single point with density of states (8 atoms, 10×10×10 k-mesh, 18×18×18 k-mesh for the density of states): 42 s on 16 vCPUs (AMD EPYC)."]}}